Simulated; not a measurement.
{"pair": "Fe–Pt", "atomic_numbers": [26, 78], "series": ["Short-range repulsion between Fe and another atom", "Short-range repulsion between Pt and another atom"], "about": "The energy of two neutral atoms as they're pushed together, over that of the separate atoms in the same method. It sets how an ion scatters and slows in plasma etching, sputtering and implantation. Each value is that of the lowest electronic state found with the nuclei at rest. A real collision can be too fast to stay in that state, and can eject electrons, and in a solid the neighbours change the last few eV.", "method": "All-electron calculations in PySCF, spin-unrestricted, with scalar relativity (spin-free X2C), Gaussian nuclei, density fitting and no spin–orbit coupling. The basis is Dyall's uncontracted all-electron triple-zeta one, to which we added even-tempered diffuse functions, and d and f functions in its gaps. It has no counterpoise correction. Of the functionals, r²SCAN is the main one, and only ωB97M-V has a term for dispersion.", "search": "At each distance r²SCAN searched the spins and the numbers of filled σ, π, δ and φ orbitals, in the like double-zeta basis, with real orbitals and the symmetry C2v. It moved one electron at a time, tried the neighbouring distances' configurations and orbitals, and tried opposite spins on the two atoms. The other methods ranked up to twelve of its configurations within 2 eV of its lowest, in that basis. Its own lowest few and each of theirs were then run in the triple-zeta basis, where each method gives its lowest. They all start from r²SCAN's orbitals, so they can miss a state that it puts higher or lacks, as where Hartree–Fock would part the two spins further, or slide into another of the same symmetry. No solution's stability was tested, so one may be a saddle point, and too high. For each free atom, up to eight within 2 eV were run in every method. A d-block atom was also run from every high-spin filling of its s and d orbitals, and of their hybrids. Under about 100 eV, Hartree–Fock then made a like search of its own for the pair, and gives the lower of its two results. MP2 and CCSD(T) weren't run on that search's states.", "correlated_methods": "CCSD(T) is unrestricted MP2 in the triple-zeta basis, plus the difference between CCSD(T) and MP2 in the double-zeta one, without its highest empty orbitals. For the pair it's the lowest over the configurations that are lowest in r²SCAN, ωB97M-V or MP2. A run with an amplitude over 0.6 has broken down, and isn't counted, for the pair or for an atom. CCSD(T) also needs the same Hartree–Fock determinant in both bases. So under 100 eV it isn't given where a jump in the difference between their MP2 correlation energies suggests otherwise, as at about 0.2% of points. MP2 and CCSD(T) correlate the outer 18 of the 104 electrons, and are given only at distances where a gap still lies between those and the rest. In MP2 tests of four heavy pairs that freeze shallow shells, that raised the repulsion by up to 4% at 20 to 110 eV, and by up to 16% at a few eV.", "formulas": "ZBL, Kr–C and Molière aren't calculations of this pair. They're the general screened Coulomb formulas that simulators of sputtering and implantation use, with the last two on Firsov's screening length, as in SDTrimSP's manual (Mutzke et al., report IPP 2019-02).", "numerical_checks": "A sample of 89 pairs was searched again, about twice as widely. Atoms with open d shells are the hardest to search, and there is one such atom in 39 of those pairs, and two in 14. Of the sample's 1845 distances, the second search was over 0.05 eV lower at 5 (at worst by 0.08 eV, for Mg–La at 2.2 Å, or 4% of its energy of 2.11 eV), and the first at 4 (at worst by 0.12 eV, for Br–Zr at 2 Å, or 7.1% of its energy of -1.67 eV). At 24 test geometries of 12 pairs, a much finer grid, exact integrals on the same density, and dropping fewer nearly dependent functions each moved r²SCAN's repulsion by at most 0.004 eV, and at most 0.7%.", "lab_check": "This sort of pair hasn't been checked against measurements, which we have only for pairs of noble gases. Pairs of noble gases missed our check against 26 curves of 14 pairs, which were fitted to the scattering of fast beams between 1954 and 1974, and mostly come from one review (Leonas, Sov. Phys. Usp. 15, 266 (1973)). At the middles of those curves, from 0.4 to 78 eV, r²SCAN's closest approach is off by a mean 5.4% (the mark was 5%, the signed mean is +3.7% and the worst 13%), CCSD(T)'s by 5.4% and the ZBL formula's by 9.7%. In its changes between pairs, of a mean 0.61 Å, r²SCAN is off by 21% (the mark was a third), with the right sign in 219 of the 222 over 0.1 Å.", "doubts": ["All the methods lack spin–orbit coupling, which is strong in Pt. In rough tests of six pairs with W, Pt, Pb or Bi (smeared r²SCAN without spin, in the double-zeta basis), it raised the repulsion by 8 to 48% at 2 to 5 eV, and moved it by up to 5% near 35 eV, and by at most 0.6% over 200 eV. So the last few eV are probably too low, and the free atom's spin needn't be the real one's.", "Some of these results are doubtful; see the notes after them."], "free_atoms_in_r²SCAN": {"Fe": {"spin": 4, "highest_filled_level_eV": -4.53}, "Pt": {"spin": 2, "highest_filled_level_eV": -5.54}}, "energies_eV": [{"distance_Å": 0.3, "r²SCAN": 11052.2, "LDA": 11029.4, "PBE0": 11046.7, "ωB97M-V": 11051.6, "Hartree–Fock": 11060.7, "MP2": 11055.8, "CCSD(T)": 11056.8, "ZBL": 11971.8, "Kr–C": 11009.6, "Molière": 11829.3}, {"distance_Å": 0.35, "r²SCAN": 7303.8, "LDA": 7285.0, "PBE0": 7299.9, "ωB97M-V": 7303.8, "Hartree–Fock": 7313.0, "MP2": 7306.2, "CCSD(T)": 7307.8, "ZBL": 7992.2, "Kr–C": 7310.6, "Molière": 8233.7}, {"distance_Å": 0.4, "r²SCAN": 4943.9, "LDA": 4929.4, "PBE0": 4940.9, "ωB97M-V": 4943.9, "Hartree–Fock": 4949.0, "ZBL": 5523.9, "Kr–C": 5015.1, "Molière": 5906.2}, {"distance_Å": 0.45, "r²SCAN": 3462.4, "LDA": 3450.5, "PBE0": 3460.2, "ωB97M-V": 3462.9, "Hartree–Fock": 3466.9, "ZBL": 3925.3, "Kr–C": 3532.3, "Molière": 4328.1}, {"distance_Å": 0.5, "r²SCAN": 2492.1, "LDA": 2482.2, "PBE0": 2490.7, "ωB97M-V": 2493.1, "Hartree–Fock": 2496.8, "ZBL": 2852.7, "Kr–C": 2542.8, "Molière": 3221.8}, {"distance_Å": 0.6, "r²SCAN": 1341.9, "LDA": 1334.3, "PBE0": 1341.4, "ωB97M-V": 1343.6, "Hartree–Fock": 1347.3, "ZBL": 1587.9, "Kr–C": 1388.4, "Molière": 1845.7}, {"distance_Å": 0.7, "r²SCAN": 731.9, "LDA": 726.4, "PBE0": 731.7, "ωB97M-V": 733.5, "Hartree–Fock": 736.5, "ZBL": 931.6, "Kr–C": 799.4, "Molière": 1090.5}, {"distance_Å": 0.8, "r²SCAN": 413.4, "LDA": 409.2, "PBE0": 413.6, "ωB97M-V": 414.9, "Hartree–Fock": 418.0, "ZBL": 568.4, "Kr–C": 478.3, "Molière": 658.3}, {"distance_Å": 0.9, "r²SCAN": 241.8, "LDA": 238.1, "PBE0": 242.1, "ωB97M-V": 243.2, "Hartree–Fock": 247.0, "MP2": 242.9, "CCSD(T)": 243.8, "ZBL": 357.6, "Kr–C": 294.3, "Molière": 403.8}, {"distance_Å": 1.0, "r²SCAN": 144.5, "LDA": 141.0, "PBE0": 145.0, "ωB97M-V": 145.8, "Hartree–Fock": 150.6, "MP2": 145.1, "CCSD(T)": 146.6, "ZBL": 230.9, "Kr–C": 184.9, "Molière": 250.9}, {"distance_Å": 1.1, "r²SCAN": 87.33, "LDA": 84.0, "PBE0": 87.97, "ωB97M-V": 88.69, "Hartree–Fock": 94.41, "MP2": 87.2, "CCSD(T)": 89.27, "ZBL": 152.4, "Kr–C": 118.0, "Molière": 157.4}, {"distance_Å": 1.2, "r²SCAN": 52.97, "LDA": 49.74, "PBE0": 53.77, "ωB97M-V": 54.38, "Hartree–Fock": 60.94, "MP2": 52.14, "CCSD(T)": 54.77, "ZBL": 102.6, "Kr–C": 76.23, "Molière": 99.59}, {"distance_Å": 1.3, "r²SCAN": 31.94, "LDA": 28.85, "PBE0": 32.92, "ωB97M-V": 33.53, "Hartree–Fock": 40.34, "MP2": 31.16, "CCSD(T)": 33.72, "ZBL": 70.38, "Kr–C": 49.69, "Molière": 63.45}, {"distance_Å": 1.4, "r²SCAN": 18.48, "LDA": 15.92, "PBE0": 19.8, "ωB97M-V": 20.56, "Hartree–Fock": 26.46, "MP2": 17.88, "CCSD(T)": 20.52, "ZBL": 49.07, "Kr–C": 32.64, "Molière": 40.67}, {"distance_Å": 1.5, "r²SCAN": 9.761, "LDA": 7.63, "PBE0": 11.1, "ωB97M-V": 11.88, "Hartree–Fock": 17.44, "MP2": 10.29, "CCSD(T)": 11.74, "ZBL": 34.73, "Kr–C": 21.57, "Molière": 26.2}, {"distance_Å": 1.6, "r²SCAN": 4.265, "LDA": 2.27, "PBE0": 5.535, "ωB97M-V": 6.267, "Hartree–Fock": 10.99, "MP2": 5.794, "CCSD(T)": 6.091, "ZBL": 24.92, "Kr–C": 14.32, "Molière": 16.95}, {"distance_Å": 1.8, "r²SCAN": -1.336, "LDA": -3.083, "PBE0": -0.345, "ωB97M-V": 0.268, "Hartree–Fock": 4.111, "MP2": -0.042, "CCSD(T)": -0.027, "ZBL": 13.3, "Kr–C": 6.397, "Molière": 7.18}, {"distance_Å": 2.0, "r²SCAN": -3.271, "LDA": -4.801, "PBE0": -2.469, "ωB97M-V": -1.923, "Hartree–Fock": 1.164, "MP2": -2.018, "CCSD(T)": -2.215, "ZBL": 7.378, "Kr–C": 2.895, "Molière": 3.078}], "closest_approach": {"about": "The turning point of a head-on collision with that energy in the centre-of-mass frame, by interpolating each method's energies.", "values": [{"energy_eV": 1, "distance_Å": {"r²SCAN": 1.691, "LDA": 1.633, "PBE0": 1.733, "ωB97M-V": 1.761, "MP2": 1.745, "CCSD(T)": 1.748, "ZBL": 2.752, "Kr–C": 2.272, "Molière": 2.269}, "formulas'_errors_in_%_of_r²SCAN's_distance": {"ZBL": 62.7, "Kr–C": 34.4, "Molière": 34.2}, "of_the_methods_but_Hartree–Fock": {"spread_in_%_of_r²SCAN's_distance": 7.6, "against_ZBL": "all stop the atoms closer together"}}, {"energy_eV": 3, "distance_Å": {"r²SCAN": 1.631, "LDA": 1.583, "PBE0": 1.664, "ωB97M-V": 1.685, "Hartree–Fock": 1.855, "MP2": 1.674, "CCSD(T)": 1.677, "ZBL": 2.327, "Kr–C": 1.991, "Molière": 2.006}, "formulas'_errors_in_%_of_r²SCAN's_distance": {"ZBL": 42.6, "Kr–C": 22.0, "Molière": 23.0}, "of_the_methods_but_Hartree–Fock": {"spread_in_%_of_r²SCAN's_distance": 6.3, "against_ZBL": "all stop the atoms closer together"}}, {"energy_eV": 10, "distance_Å": {"r²SCAN": 1.497, "LDA": 1.467, "PBE0": 1.517, "ωB97M-V": 1.529, "Hartree–Fock": 1.62, "MP2": 1.505, "CCSD(T)": 1.526, "ZBL": 1.895, "Kr–C": 1.689, "Molière": 1.722}, "formulas'_errors_in_%_of_r²SCAN's_distance": {"ZBL": 26.6, "Kr–C": 12.8, "Molière": 15.1}, "of_the_methods_but_Hartree–Fock": {"spread_in_%_of_r²SCAN's_distance": 4.2, "against_ZBL": "all stop the atoms closer together"}}, {"energy_eV": 30, "distance_Å": {"r²SCAN": 1.312, "LDA": 1.293, "PBE0": 1.319, "ωB97M-V": 1.323, "Hartree–Fock": 1.37, "MP2": 1.307, "CCSD(T)": 1.324, "ZBL": 1.544, "Kr–C": 1.42, "Molière": 1.469}, "formulas'_errors_in_%_of_r²SCAN's_distance": {"ZBL": 17.7, "Kr–C": 8.3, "Molière": 12.0}, "of_the_methods_but_Hartree–Fock": {"spread_in_%_of_r²SCAN's_distance": 2.4, "against_ZBL": "all stop the atoms closer together"}}, {"energy_eV": 100, "distance_Å": {"r²SCAN": 1.073, "LDA": 1.066, "PBE0": 1.074, "ωB97M-V": 1.076, "Hartree–Fock": 1.087, "MP2": 1.073, "CCSD(T)": 1.077, "ZBL": 1.207, "Kr–C": 1.138, "Molière": 1.199}, "formulas'_errors_in_%_of_r²SCAN's_distance": {"ZBL": 12.5, "Kr–C": 6.0, "Molière": 11.8}, "of_the_methods_but_Hartree–Fock": {"spread_in_%_of_r²SCAN's_distance": 1.0, "against_ZBL": "all stop the atoms closer together"}}, {"energy_eV": 300, "distance_Å": {"r²SCAN": 0.859, "LDA": 0.857, "PBE0": 0.859, "ωB97M-V": 0.86, "Hartree–Fock": 0.862, "ZBL": 0.939, "Kr–C": 0.896, "Molière": 0.962}, "formulas'_errors_in_%_of_r²SCAN's_distance": {"ZBL": 9.3, "Kr–C": 4.3, "Molière": 12.0}, "of_the_methods_but_Hartree–Fock": {"spread_in_%_of_r²SCAN's_distance": 0.4, "against_ZBL": "all stop the atoms closer together"}}, {"energy_eV": 1000, "distance_Å": {"r²SCAN": 0.648, "LDA": 0.647, "PBE0": 0.648, "ωB97M-V": 0.648, "Hartree–Fock": 0.649, "ZBL": 0.686, "Kr–C": 0.658, "Molière": 0.717}, "formulas'_errors_in_%_of_r²SCAN's_distance": {"ZBL": 5.9, "Kr–C": 1.6, "Molière": 10.6}, "of_the_methods_but_Hartree–Fock": {"spread_in_%_of_r²SCAN's_distance": 0.2, "against_ZBL": "all stop the atoms closer together"}}, {"energy_eV": 3000, "distance_Å": {"r²SCAN": 0.4715, "LDA": 0.4709, "PBE0": 0.4714, "ωB97M-V": 0.4715, "Hartree–Fock": 0.4717, "ZBL": 0.4919, "Kr–C": 0.4745, "Molière": 0.512}, "formulas'_errors_in_%_of_r²SCAN's_distance": {"ZBL": 4.3, "Kr–C": 0.6, "Molière": 8.7}, "of_the_methods_but_Hartree–Fock": {"spread_in_%_of_r²SCAN's_distance": 0.1, "against_ZBL": "all stop the atoms closer together"}}]}, "momentum_transfer_cross_section": {"about": "The classical scattering integral of 1 − cos θ over the impact area, at that energy in the centre-of-mass frame, by our own quadrature. A calculated curve counts only where it's positive, so the pair's attraction is left out. The nuclear stopping is the energy that the moving atom loses to one at rest, integrated over the impact area, and so is that area times half its loss in a head-on collision. It's for the elements' mean masses, and leaves out electronic stopping.", "values": [{"energy_eV": 100, "area_Å²": {"r²SCAN": 4.14, "LDA": 4.07, "PBE0": 4.15, "ωB97M-V": 4.16, "MP2": 4.11, "CCSD(T)": 4.18, "ZBL": 5.3, "Kr–C": 4.65, "Molière": 5.1}, "formulas'_errors_in_%_of_r²SCAN's_area": {"ZBL": 27.9, "Kr–C": 12.4, "Molière": 23.2}, "nuclear_stopping": {"Fe on Pt": {"energy_in_the_laboratory_eV": 129, "eV_Å²": {"r²SCAN": 184.0, "ZBL": 236.0}}, "Pt on Fe": {"energy_in_the_laboratory_eV": 449, "eV_Å²": {"r²SCAN": 644.0, "ZBL": 824.0}}}}, {"energy_eV": 300, "area_Å²": {"r²SCAN": 2.71, "LDA": 2.69, "PBE0": 2.71, "ωB97M-V": 2.71, "ZBL": 3.28, "Kr–C": 2.97, "Molière": 3.38}, "formulas'_errors_in_%_of_r²SCAN's_area": {"ZBL": 21.0, "Kr–C": 9.6, "Molière": 24.6}, "nuclear_stopping": {"Fe on Pt": {"energy_in_the_laboratory_eV": 386, "eV_Å²": {"r²SCAN": 362.0, "ZBL": 438.0}}, "Pt on Fe": {"energy_in_the_laboratory_eV": 1348, "eV_Å²": {"r²SCAN": 1260.0, "ZBL": 1530.0}}}}, {"energy_eV": 1000, "area_Å²": {"r²SCAN": 1.58, "LDA": 1.57, "PBE0": 1.58, "ωB97M-V": 1.58, "ZBL": 1.81, "Kr–C": 1.66, "Molière": 1.96}, "formulas'_errors_in_%_of_r²SCAN's_area": {"ZBL": 14.6, "Kr–C": 5.3, "Molière": 24.0}, "nuclear_stopping": {"Fe on Pt": {"energy_in_the_laboratory_eV": 1286, "eV_Å²": {"r²SCAN": 703.0, "ZBL": 806.0}}, "Pt on Fe": {"energy_in_the_laboratory_eV": 4493, "eV_Å²": {"r²SCAN": 2460.0, "ZBL": 2810.0}}}}, {"energy_eV": 3000, "area_Å²": {"r²SCAN": 0.884, "LDA": 0.882, "PBE0": 0.884, "ωB97M-V": 0.885, "ZBL": 0.968, "Kr–C": 0.898, "Molière": 1.06}, "formulas'_errors_in_%_of_r²SCAN's_area": {"ZBL": 9.5, "Kr–C": 1.5, "Molière": 20.1}, "nuclear_stopping": {"Fe on Pt": {"energy_in_the_laboratory_eV": 3859, "eV_Å²": {"r²SCAN": 1180.0, "ZBL": 1290.0}}, "Pt on Fe": {"energy_in_the_laboratory_eV": 13480, "eV_Å²": {"r²SCAN": 4130.0, "ZBL": 4520.0}}}}]}, "electronic_states": {"about": "In r²SCAN. The screening is the energy as a share of the bare nuclei's repulsion. The spin is the excess of electrons with one spin over those with the other, or 2S. Where S² is well over S(S + 1), the determinant mixes several spin states, and its spin needn't be the true ground state's. Other methods' spins are given where their lowest configuration's differs. A dipole is positive if the second atom's end is. The next configuration's energy is over the lowest's, and is given only where one that was run lies within 1 eV. It has to differ in its numbers of σ, π, δ or φ electrons, or of doubly filled orbitals.", "values": [{"distance_Å": 0.3, "screening": 0.114, "electrons": "36 σ, 44 π, 20 δ, 4 φ", "spin": 0, "S²": 0.0, "highest_filled_level_eV": -6.4, "dipole_D": -0.76, "starts_tried": 5}, {"distance_Å": 0.35, "screening": 0.0875, "electrons": "36 σ, 44 π, 20 δ, 4 φ", "spin": 0, "S²": 0.0, "highest_filled_level_eV": -5.85, "dipole_D": -1.95, "starts_tried": 6}, {"distance_Å": 0.4, "screening": 0.0677, "electrons": "36 σ, 44 π, 20 δ, 4 φ", "spin": 0, "S²": 0.0, "highest_filled_level_eV": -4.69, "dipole_D": -0.12, "next_configuration_eV": 0.45, "starts_tried": 7}, {"distance_Å": 0.45, "screening": 0.0534, "electrons": "36 σ, 44 π, 20 δ, 4 φ", "spin": 0, "S²": 0.0, "highest_filled_level_eV": -4.66, "dipole_D": 1.0, "spin_in_other_methods": {"Hartree–Fock": 2}, "next_configuration_eV": 0.13, "starts_tried": 10}, {"distance_Å": 0.5, "screening": 0.0427, "electrons": "37 σ, 43 π, 20 δ, 4 φ", "spin": 2, "S²": 2.01, "highest_filled_level_eV": -4.49, "dipole_D": 3.22, "spin_in_other_methods": {"ωB97M-V": 0}, "next_configuration_eV": 0.16, "starts_tried": 13}, {"distance_Å": 0.6, "screening": 0.0276, "electrons": "38 σ, 42 π, 20 δ, 4 φ", "spin": 2, "S²": 2.62, "highest_filled_level_eV": -5.48, "dipole_D": 0.06, "next_configuration_eV": 0.38, "starts_tried": 16}, {"distance_Å": 0.7, "screening": 0.0175, "electrons": "38 σ, 42 π, 20 δ, 4 φ", "spin": 2, "S²": 2.08, "highest_filled_level_eV": -4.67, "dipole_D": -1.19, "next_configuration_eV": 0.99, "starts_tried": 25}, {"distance_Å": 0.8, "screening": 0.0113, "electrons": "38 σ, 42 π, 20 δ, 4 φ", "spin": 2, "S²": 2.07, "highest_filled_level_eV": -4.51, "dipole_D": -1.15, "next_configuration_eV": 0.89, "starts_tried": 23}, {"distance_Å": 0.9, "screening": 0.00745, "electrons": "38 σ, 42 π, 20 δ, 4 φ", "spin": 2, "S²": 2.07, "highest_filled_level_eV": -4.45, "dipole_D": -1.11, "next_configuration_eV": 0.74, "starts_tried": 22}, {"distance_Å": 1.0, "screening": 0.00495, "electrons": "38 σ, 42 π, 20 δ, 4 φ", "spin": 2, "S²": 2.07, "highest_filled_level_eV": -4.34, "dipole_D": -0.97, "next_configuration_eV": 0.44, "starts_tried": 22}, {"distance_Å": 1.1, "screening": 0.00329, "electrons": "38 σ, 42 π, 20 δ, 4 φ", "spin": 2, "S²": 2.06, "highest_filled_level_eV": -4.15, "dipole_D": -0.56, "next_configuration_eV": 0.08, "starts_tried": 16}, {"distance_Å": 1.2, "screening": 0.00218, "electrons": "39 σ, 41 π, 20 δ, 4 φ", "spin": 2, "S²": 2.0, "highest_filled_level_eV": -4.05, "dipole_D": 1.52, "next_configuration_eV": 0.26, "starts_tried": 35}, {"distance_Å": 1.3, "screening": 0.00142, "electrons": "39 σ, 41 π, 20 δ, 4 φ", "spin": 2, "S²": 2.01, "highest_filled_level_eV": -3.74, "dipole_D": 1.16, "spin_in_other_methods": {"Hartree–Fock": 4, "MP2": 0}, "next_configuration_eV": 0.37, "starts_tried": 43}, {"distance_Å": 1.4, "screening": 0.000886, "electrons": "39 σ, 42 π, 19 δ, 4 φ", "spin": 4, "S²": 6.02, "highest_filled_level_eV": -4.34, "dipole_D": 0.31, "spin_in_other_methods": {"LDA": 2, "MP2": 0}, "next_configuration_eV": 0.4, "starts_tried": 37}, {"distance_Å": 1.5, "screening": 0.000501, "electrons": "39 σ, 42 π, 19 δ, 4 φ", "spin": 4, "S²": 6.03, "highest_filled_level_eV": -4.38, "dipole_D": -0.25, "spin_in_other_methods": {"MP2": 2}, "starts_tried": 33}, {"distance_Å": 1.6, "screening": 0.000234, "electrons": "39 σ, 42 π, 19 δ, 4 φ", "spin": 4, "S²": 6.03, "highest_filled_level_eV": -4.17, "dipole_D": -0.81, "spin_in_other_methods": {"Hartree–Fock": 6}, "next_configuration_eV": 0.8, "starts_tried": 35}, {"distance_Å": 1.8, "screening": -8.24e-05, "electrons": "39 σ, 42 π, 19 δ, 4 φ", "spin": 4, "S²": 6.04, "highest_filled_level_eV": -3.74, "dipole_D": -1.89, "spin_in_other_methods": {"Hartree–Fock": 6}, "next_configuration_eV": 0.25, "starts_tried": 44}, {"distance_Å": 2.0, "screening": -0.000224, "electrons": "39 σ, 42 π, 19 δ, 4 φ", "spin": 4, "S²": 6.04, "highest_filled_level_eV": -3.82, "dipole_D": -2.59, "next_configuration_eV": 0.17, "starts_tried": 44}]}, "convergence_with_the_basis": [{"distance_Å": 0.45, "r²SCAN_eV": {"double_zeta": 3509.7, "triple_zeta": 3462.4, "quadruple_zeta": 3458.4}, "triple_over_quadruple_in_%": 0.1}, {"distance_Å": 0.9, "r²SCAN_eV": {"double_zeta": 247.2, "triple_zeta": 241.8, "quadruple_zeta": 240.7}, "triple_over_quadruple_in_%": 0.4}, {"distance_Å": 1.3, "r²SCAN_eV": {"double_zeta": 32.92, "triple_zeta": 31.94, "quadruple_zeta": 31.78}, "triple_over_quadruple_in_%": 0.5}, {"distance_Å": 1.6, "r²SCAN_eV": {"double_zeta": 4.419, "triple_zeta": 4.265, "quadruple_zeta": 4.233}, "triple_over_quadruple_in_%": 0.8}], "against_VASP": {"about": "How close VASP's PAW files can come. These are other runs than those above: r²SCAN without spin and with Fermi smearing of 0.3 eV, for the pair and its atoms, so that both codes treat spin and occupations alike. The values are free energies. VASP had its PBE-made files, a cubic box of 11 Å and the stated cutoff. Its error is against PySCF with all electrons, and includes those of its frozen cores, its overlapping spheres, its cutoff and its box, and that of PySCF's basis. The box's reached 3.5% in tests with Cs, at 3 eV. VASP's error is given as a percentage only where the all-electron repulsion is over 3 eV. A null is a run that didn't converge or finish, as VASP's may not where its spheres overlap far.", "values": [{"distance_Å": 1.0, "all_electrons_eV": 142.0, "VASP_eV": {"Fe and Pt at 400 eV": 52.05, "Fe_pv and Pt_pv at 400 eV": 151.8, "Fe_sv_GW and Pt_sv_GW at 900 eV": 188.2}, "error_in_%": {"Fe and Pt at 400 eV": -63.3, "Fe_pv and Pt_pv at 400 eV": 6.9, "Fe_sv_GW and Pt_sv_GW at 900 eV": 32.5}}, {"distance_Å": 1.1, "all_electrons_eV": 84.63, "VASP_eV": {"Fe and Pt at 400 eV": 30.94, "Fe_pv and Pt_pv at 400 eV": 90.33, "Fe_sv_GW and Pt_sv_GW at 900 eV": 108.8}, "error_in_%": {"Fe and Pt at 400 eV": -63.4, "Fe_pv and Pt_pv at 400 eV": 6.7, "Fe_sv_GW and Pt_sv_GW at 900 eV": 28.6}}, {"distance_Å": 1.2, "all_electrons_eV": 50.19, "VASP_eV": {"Fe and Pt at 400 eV": 19.28, "Fe_pv and Pt_pv at 400 eV": 53.92, "Fe_sv_GW and Pt_sv_GW at 900 eV": 61.53}, "error_in_%": {"Fe and Pt at 400 eV": -61.6, "Fe_pv and Pt_pv at 400 eV": 7.4, "Fe_sv_GW and Pt_sv_GW at 900 eV": 22.6}}, {"distance_Å": 1.3, "all_electrons_eV": 29.13, "VASP_eV": {"Fe and Pt at 400 eV": 12.43, "Fe_pv and Pt_pv at 400 eV": 31.87, "Fe_sv_GW and Pt_sv_GW at 900 eV": 33.79}, "error_in_%": {"Fe and Pt at 400 eV": -57.3, "Fe_pv and Pt_pv at 400 eV": 9.4, "Fe_sv_GW and Pt_sv_GW at 900 eV": 16.0}}, {"distance_Å": 1.4, "all_electrons_eV": 16.08, "VASP_eV": {"Fe and Pt at 400 eV": 7.767, "Fe_pv and Pt_pv at 400 eV": 18.17, "Fe_sv_GW and Pt_sv_GW at 900 eV": 17.81}, "error_in_%": {"Fe and Pt at 400 eV": -51.7, "Fe_pv and Pt_pv at 400 eV": 13.0, "Fe_sv_GW and Pt_sv_GW at 900 eV": 10.7}}, {"distance_Å": 1.5, "all_electrons_eV": 7.942, "VASP_eV": {"Fe and Pt at 400 eV": 4.196, "Fe_pv and Pt_pv at 400 eV": 9.439, "Fe_sv_GW and Pt_sv_GW at 900 eV": 8.56}, "error_in_%": {"Fe and Pt at 400 eV": -47.2, "Fe_pv and Pt_pv at 400 eV": 18.9, "Fe_sv_GW and Pt_sv_GW at 900 eV": 7.8}}, {"distance_Å": 1.6, "all_electrons_eV": 2.819, "VASP_eV": {"Fe and Pt at 400 eV": 1.337, "Fe_pv and Pt_pv at 400 eV": 3.76, "Fe_sv_GW and Pt_sv_GW at 900 eV": 3.053}}, {"distance_Å": 1.8, "all_electrons_eV": -2.328, "VASP_eV": {"Fe and Pt at 400 eV": -2.472, "Fe_pv and Pt_pv at 400 eV": -2.079, "Fe_sv_GW and Pt_sv_GW at 900 eV": -2.28}}, {"distance_Å": 2.0, "all_electrons_eV": -3.985, "VASP_eV": {"Fe and Pt at 400 eV": -3.97, "Fe_pv and Pt_pv at 400 eV": -3.924, "Fe_sv_GW and Pt_sv_GW at 900 eV": -3.968}}, {"distance_Å": 2.2, "all_electrons_eV": -4.13, "VASP_eV": {"Fe and Pt at 400 eV": -4.096, "Fe_pv and Pt_pv at 400 eV": -4.104, "Fe_sv_GW and Pt_sv_GW at 900 eV": -4.117}}]}, "notes_on_the_results": {"doubts": ["At 1.6, 1.8, 2 Å a coupled-cluster amplitude is over 0.25, so one determinant describes the pair poorly, and MP2 and CCSD(T) are less sure there.", "At 1.4 Å MP2 is over 1.5 eV and over 10% from CCSD(T), so its second order isn't enough there."]}, "run_times": ["a free atom's levels in PySCF, in r²SCAN and then Hartree–Fock, to choose its frozen core, 2 runs (1 atoms): 9 to 10 s each on 16 vCPUs (AMD EPYC).", "all-electron runs of a free atom in PySCF: a search of its configurations in r²SCAN, and then LDA, PBE0, ωB97M-V, Hartree–Fock, MP2 and CCSD(T), 2 runs (1 atoms): 88 to 421 s each on 16 vCPUs (AMD EPYC).", "all-electron runs of the pair at each distance in PySCF: a search of its configurations in r²SCAN, and then LDA, PBE0, ωB97M-V, Hartree–Fock, MP2 and CCSD(T) (2 atoms): 10,742 s on 32 vCPUs (AMD EPYC).", "a search of the pair's configurations, in all-electron Hartree–Fock in PySCF (2 atoms): 2,803 s on 32 vCPUs (AMD EPYC).", "all-electron runs of a free atom in PySCF, from each high-spin filling of its s and d orbitals: r²SCAN, LDA, PBE0, ωB97M-V, Hartree–Fock, MP2 and CCSD(T), 2 runs (1 atoms): 106 to 360 s each on 16 vCPUs (AMD EPYC).", "all-electron r²SCAN single points without spin in PySCF, of the pair and its atoms (2 atoms): 364 s on 16 vCPUs (Intel Xeon)."]}